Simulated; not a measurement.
{"formula": "Te", "space_group": "C2/m", "property": "surface energy and work function", "of": {"face": "(1 0 0)", "terminations": ["Te, with Te at 1.42 Å and Te at 2.35 Å beneath it as cut", "Te, with Te at 0.93 Å beneath it as cut"]}, "method": {"name": "r²SCAN+rVV10 on a slab", "program": "dft", "known_error": "In our r²SCAN tests, work functions were 0.2 eV too low on average and up to 0.7 (37 faces of 16 crystals), and five elements' mean surface energies within 21% of measurement; compounds' are untested."}, "notes": ["The surface stress is rough: in our test on one face of a metal, it went from 0.8 to 1.9 N/m with the mesh and the thickness.", "The cut breaks 15.7 Te–Te (3.08 to 3.41 Å) bonds per nm², for the two new faces together.", "The slab's two sides differ, so its energy and stress are their means, and any pair of numbers is in the order of the terminations.", "The slab is bare and stoichiometric. A learned potential (PET-OMat) chose its cut and starting positions, from which r²SCAN+rVV10 relaxed it, with its middle held. A reconstruction may have been missed, and no other thickness was tried.", "The values leave out spin–orbit coupling."], "caution": "Some of these results are doubtful; see the notes after them.", "values": {"mean_surface_energy_J_per_m2": null, "work_function_eV": [4.58, 4.59], "mean_tensile_surface_stress_averaged_over_directions_N_per_m": 0.5, "outer_atoms_move_out_from_slab_middle_A": [{"Te": -0.21}, {"Te": 0.03}]}, "measured": ["Measured on Te (P3121): work function 4.7 eV (polycrystal, preferred literature value).", "Measured on Te (A8, P3121): work function 4.73 eV (thermionic).", "Measured on Te (hexagonal, P3121): work function 4.95 eV.", "Measured on Te (A8, P3121): work function 4.76 eV (photoelectric)."], "structure": {"cell": {"a": 7.538, "b": 4.272, "c": 5.968, "beta": 90.81}, "sites": [["Te", "2a", 0, 0, 0], ["Te", "4i", 0.3119, 0, 0.3381]], "relaxed_in": "r²SCAN+rVV10", "starting_structure": "a calculated one from the Materials Project", "slab": {"atoms": 12, "thickness_A": 15.1, "surface_cell": {"a": 4.27, "b": 5.97, "gamma": 90.0}}}, "ground_state": {"method": "r²SCAN+rVV10", "program": "dft", "energy_above_hull_meV_per_atom": 58, "magnetic_order": "none"}, "notes_on_the_results": {"notes": ["Relaxed in a learned potential, the crystal would itself distort in this face's cell. That may have lowered the surface energy by up to 0.08 J/m², so it isn't given as a value. The slab's free planes may have distorted too, so its other values are less sure.", "The slab has a gap of 0.19 eV, at whose middle the Fermi level is taken.", "The atoms of so soft a crystal can stay where the learned potential left them, with forces under the limit, so the outer atoms' moves are unsure.", "The remaining notes are on the crystal's structure and ground state.", "The crystal lies 58 meV per atom above another structure of this formula, a measured one (COD 9008580) in space group P3_221, whose strongest bonds, judged by their lengths, form chains.", "Spin–orbit coupling takes the ground state's density of states at the Fermi level from 0.16 to 0.20 per eV per atom."]}, "run_times": {"this_property": ["The learned potential PET-OMat, first guess at the structure, which DFT may not use (3 atoms): 9 s on 4 vCPUs (AMD EPYC).", "The learned potential PET-OMat, screening and relaxations of candidate slabs, 3 runs (at most 112 atoms): from 27 s (1 face) to 95 s (13 faces) on 16 vCPUs (AMD EPYC), summing to 2.5 min.", "r²SCAN+rVV10 relaxation in a fixed cell, 5 runs (cell with vacuum): from 24 s to 45 s (both of those: 12 atoms, 63 k-points, 6 steps) on 16 vCPUs (AMD EPYC), summing to 2.7 min.", "r²SCAN+rVV10 single point, 9 runs: from 12 s (6 atoms, 1,144 k-points) to 41 s (24 atoms, 64 k-points, cell with vacuum) on 16 vCPUs (AMD EPYC), summing to 3.5 min.", "r²SCAN+rVV10 single point with band energies, 2 runs (12 atoms, 130 k-points, cell with vacuum): 28 s (bands at 33 k-points) and 53 s (bands at 46 k-points) on 16 vCPUs (AMD EPYC).", "Together these used 2.7 vCPU-hours.", "These runs were for 5 cuts of its faces together."]}}